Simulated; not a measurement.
{"formula": "Pd5AuGe", "space_group": "P4/mmm", "property": "plasma frequency and Fermi velocity", "method": {"name": "r²SCAN", "program": "The DFT code and BoltzTraP2 26.3.1", "known_error": "In our tests on 28 metals, its plasma frequencies missed the measured ones by 13% in the median and were mostly too high, most of all in the magnets Fe and FeSn, at 1.7 and 2.6 times the measured."}, "notes": ["BoltzTraP2 interpolated the bands from 192 irreducible k-points. The sums over the Fermi surface are at 300 K, without spin–orbit coupling. The plasma frequency is Drude's, unscreened. All electrons are taken to have one mean free path λ, which isn't calculated. Correlations that make electrons heavier are left out."], "values": {"plasma_frequency_eV": 5.4, "rms_fermi_velocity_1e5_m_per_s": 7.15, "resistivity_times_mean_free_path_1e-16_ohm_m2": 12.7, "lowest_plasma_frequency_eV": 4.79, "highest_plasma_frequency_eV": 5.68, "resistivity_times_mean_free_path_along_best_axis_1e-16_ohm_m2": 11.7, "resistivity_times_mean_free_path_along_worst_axis_1e-16_ohm_m2": 15.4}, "structure": {"cell": {"a": 3.985, "c": 6.999}, "sites": [["Pd", "1a", 0, 0, 0], ["Pd", "4i", 0, 0.5, 0.2897], ["Au", "1c", 0.5, 0.5, 0], ["Ge", "1b", 0, 0, 0.5]], "relaxed_in": "r²SCAN", "starting_structure": "a calculated one from the Alexandria database"}, "ground_state": {"method": "r²SCAN", "program": "dft", "energy_above_hull_meV_per_atom": 9, "magnetic_order": "none"}, "notes_on_the_results": {"notes": ["The plasma frequency is 5.68 eV in the ab plane and 4.79 along c, with a root mean square of 5.40. On their own k-mesh, these sums have 0.35 states per eV and atom at the Fermi level.", "The resistivity times λ is 11.7 × 10⁻¹⁶ Ω m² in the ab plane and 15.4 along c, with a harmonic mean of 12.7."]}, "run_times": {"this_property": ["r²SCAN single point with band energies, 2 runs (7 atoms, 384 k-points): 14 s (bands at 192 k-points) and 16 s (bands at 75 k-points) on 4 vCPUs (AMD EPYC).", "r²SCAN single point with band energies (7 atoms, 384 k-points, bands at 320 k-points): 11 s on 16 vCPUs (AMD EPYC).", "BoltzTraP2, band interpolation and Boltzmann transport, 2 runs (7 atoms, 6 bands): 11 s (192 irreducible k-points) and 12 s (75 irreducible k-points) on 4 vCPUs (Intel Xeon).", "Together these used 6.5 vCPU-minutes."]}}